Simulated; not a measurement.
{"material": "amorphous B₅₉La₂₃Ti₁₈ oxide", "family": "silicate glasses and oxynitrides", "design": {"base": "B", "second": "Ti", "second_percent": 18, "third": "La", "third_percent": 23, "fourth": null, "fourth_percent": 0, "nitrogen": 0}, "nominal_atomic_percent": {"B": 22.78, "La": 8.88, "O": 61.39, "Ti": 6.95}, "method": "One cell of this glass, which learned potentials quenched from the melt and DFT then relaxed. One cell's values scatter about the glass's. Springs kept the hot anions from pairing. So fast a quench leaves more disorder than a real glass has, and the composition may really crystallise or unmix. VASP then calculated the cells in r²SCAN+rVV10 at one k-point, without spin. A cell counts as relaxed if no force is over 0.15 eV/Å. A learned potential proposes how the ions follow a strain or a field, and directions in which it slides are pinned. That can leave one cell's modulus a fifth too high. The moduli are Voigt's averages, an upper bound. Neighbours are counted within 1.32 times the cation's usual distance to its three nearest anions, and their means are over the cations. The mean bond length averages each kind of bond's median. The formation energy is from the elements' crystals and molecules, whose runs had their own cutoff and k-meshes, with no correction. The electrons' responses are plain r²SCAN's. The spectrum is of independent electrons on a finer mesh, with the empty bands raised by HSE06's shift. Tauc's line is fitted where α is 30,000 to 200,000 per cm, and no gap is given where it ends well below the cells' lowest transitions. The index is at 633 nm, from ε∞ in a finite field, with that spectrum's dispersion.", "check_against_measurements": {"summary": "Against measurements on dense films and bulk glasses of oxides and oxynitrides, this method's mean error, and its root-mean-square error in a change, were: density 1% low and 5% (45 cases); Young's modulus 18% low and 21% (29 cases); index 1% high and 3% (34 cases); dielectric constant κ 3% low and 37% (76 cases); Tauc gap 13% low and 23% (31 cases, and 1 with no value). Over amorphous materials of all sorts, they were 1% high and 2% for 50 bond lengths, and 1% high and 13% for 53 coordination numbers. No formation energy or thermal conductivity was compared.", "properties": {"density": {"bar": "met", "least_change_taken_as_resolved": "12%"}, "Young's modulus": {"bar": "missed, with an error in a change of 21% (23% among films), against a bar of 11% and 64% for predicting no change", "least_change_taken_as_resolved": "26%"}, "refractive index": {"bar": "missed, with an error in a change of 4.1% among films, against a bar of 3.5% and 19% for predicting no change", "least_change_taken_as_resolved": "7%"}, "dielectric constant κ": {"bar": "missed, with an error in a change of 37% (45% among films), against a bar of 15% and 90% for predicting no change", "least_change_taken_as_resolved": "57%"}, "Tauc gap": {"bar": "missed, with an error in a change of 23%, against a bar of 9% and 39% for predicting no change", "least_change_taken_as_resolved": "26%"}, "mean bond length": {"bar": "missed, with an error in a change of 2.7% among films, against a bar of 2% and 22% for predicting no change", "least_change_taken_as_resolved": "4%"}, "mean coordination number": {"bar": "missed, with an error in a change of 13% (15% among films), against a bar of 10% and 69% for predicting no change", "least_change_taken_as_resolved": "17%"}}}, "atoms_in_the_cell": {"B": 23, "La": 9, "O": 62, "Ti": 7}, "density_g_per_cm3": 3.9, "youngs_modulus_gpa": 77.592, "mean_coordination": 4.641, "mean_bond_length_angstrom": 1.957, "formation_energy_ev_per_atom": -3.031, "static_dielectric_constant": 11.693, "refractive_index": 1.877, "tauc_gap_ev": 4.429, "bulk_modulus_gpa": 64.642, "shear_modulus_gpa": 29.844, "electronic_dielectric_constant": 3.423, "hse06_gap_between_levels_at_gamma_ev": 4.426, "failures": [], "structure_from_the_learned_potential": {"cubic_cell_side_angstrom": 10.645, "positions_angstrom": {"B": [[2.639, 8.647, 1.158], [0.274, 9.401, 1.42], [6.726, 9.046, 2.846], [7.922, 6.93, 3.05], [2.396, 0.605, 4.987], [4.621, 7.102, 6.459], [0.504, 7.124, 6.706], [5.961, 4.197, 9.484], [0.717, 6.676, 3.483], [0.075, 10.189, 8.529], [5.369, 1.304, 0.51], [10.542, 3.771, 5.165], [2.568, 4.67, 10.205], [8.482, 6.634, 8.874], [7.219, 0.231, 5.877], [2.549, 10.511, 8.484], [2.812, 3.513, 1.715], [0.72, 4.791, 1.989], [6.162, 3.96, 3.31], [4.404, 3.447, 7.683], [9.279, 8.106, 10.608], [8.594, 3.077, 3.612], [7.148, 8.673, 9.569]], "La": [[2.69, 7.426, 8.664], [8.23, 4.414, 0.625], [4.762, 0.823, 3.183], [2.987, 8.053, 4.364], [0.785, 2.257, 10.305], [3.221, 4.226, 4.526], [8.04, 1.248, 8.979], [5.068, 6.704, 1.227], [10.127, 9.376, 5.262]], "O": [[7.026, 10.318, 2.343], [7.532, 6.451, 1.856], [2.894, 7.691, 2.065], [7.596, 9.572, 5.989], [8.516, 1.712, 3.601], [1.621, 6.065, 4.316], [10.063, 4.507, 6.212], [7.558, 3.823, 3.01], [1.436, 9.706, 8.666], [8.704, 1.745, 0.704], [8.801, 5.65, 8.028], [1.302, 0.508, 5.842], [3.141, 5.857, 10.401], [8.436, 6.17, 4.078], [0.147, 5.947, 2.436], [7.144, 6.877, 6.248], [0.034, 3.87, 1.298], [1.512, 4.417, 9.377], [1.45, 8.07, 6.391], [0.454, 2.741, 7.688], [5.328, 2.617, 7.095], [5.341, 4.911, 2.867], [6.125, 5.206, 10.393], [7.807, 8.308, 3.315], [3.173, 3.582, 7.086], [1.124, 3.216, 5.196], [2.1, 4.603, 2.245], [3.987, 6.182, 5.729], [4.332, 0.361, 0.774], [9.201, 6.81, 10.061], [9.922, 7.16, 6.092], [5.632, 3.038, 4.217], [3.223, 1.671, 5.256], [6.04, 8.49, 10.484], [3.227, 2.597, 2.561], [2.94, 3.501, 0.334], [10.316, 0.439, 9.475], [9.932, 9.768, 7.557], [10.126, 10.303, 2.1], [7.491, 4.091, 5.867], [2.691, 10.358, 4.023], [8.352, 9.059, 10.299], [2.443, 1.215, 8.392], [1.625, 9.598, 1.31], [0.774, 6.268, 7.756], [6.992, 3.332, 9.336], [4.869, 7.132, 7.806], [5.834, 2.145, 1.406], [7.452, 7.523, 8.681], [0.481, 8.011, 3.63], [5.438, 8.665, 2.879], [9.719, 3.68, 4.055], [4.735, 4.138, 8.798], [10.4, 8.36, 0.674], [3.453, 8.672, 0.034], [9.647, 3.632, 9.46], [3.757, 9.857, 8.434], [5.882, 0.927, 9.922], [7.879, 1.271, 6.541], [4.977, 8.359, 5.885], [6.19, 0.668, 5.124], [6.612, 9.632, 8.58]], "Ti": [[1.889, 2.165, 6.779], [8.578, 0.663, 2.066], [6.576, 2.577, 5.833], [6.519, 8.347, 6.996], [4.905, 9.884, 9.938], [10.544, 4.514, 8.169], [8.493, 5.749, 5.831]]}}, "structure_relaxed_by_dft": {"cubic_cell_side_angstrom": 10.636, "positions_angstrom": {"B": [[2.616, 8.633, 1.162], [0.237, 9.333, 1.561], [6.719, 9.055, 2.873], [7.94, 6.948, 3.034], [2.399, 0.603, 4.986], [4.654, 7.07, 6.456], [0.539, 7.121, 6.645], [5.954, 4.191, 9.482], [0.74, 6.676, 3.455], [0.069, 10.14, 8.512], [5.362, 1.309, 0.505], [10.539, 3.78, 5.161], [2.565, 4.678, 10.213], [8.488, 6.645, 8.85], [7.2, 0.241, 5.874], [2.53, 10.469, 8.458], [2.802, 3.486, 1.712], [0.703, 4.761, 2.003], [6.148, 3.965, 3.286], [4.369, 3.466, 7.688], [9.238, 8.091, 0.019], [8.582, 3.106, 3.618], [7.14, 8.674, 9.552]], "La": [[2.696, 7.381, 8.639], [8.23, 4.415, 0.62], [4.757, 0.83, 3.182], [3.033, 8.043, 4.36], [0.754, 2.27, 10.27], [3.224, 4.216, 4.526], [8.026, 1.217, 8.979], [5.08, 6.702, 1.22], [10.137, 9.384, 5.225]], "O": [[7.016, 10.333, 2.36], [7.55, 6.487, 1.828], [2.919, 7.681, 2.063], [7.593, 9.575, 5.958], [8.506, 1.732, 3.631], [1.64, 6.068, 4.302], [10.074, 4.521, 6.212], [7.546, 3.831, 2.993], [1.429, 9.65, 8.649], [8.729, 1.709, 0.719], [8.817, 5.672, 7.994], [1.285, 0.511, 5.822], [3.15, 5.864, 10.41], [8.445, 6.169, 4.049], [0.146, 5.929, 2.436], [7.172, 6.887, 6.23], [0.007, 3.826, 1.331], [1.485, 4.468, 9.396], [1.495, 8.065, 6.341], [0.453, 2.772, 7.694], [5.304, 2.697, 7.041], [5.324, 4.917, 2.835], [6.14, 5.221, 10.366], [7.816, 8.323, 3.321], [3.124, 3.586, 7.115], [1.126, 3.211, 5.19], [2.082, 4.566, 2.253], [4.04, 6.143, 5.715], [4.333, 0.35, 0.775], [9.198, 6.811, 10.048], [9.95, 7.156, 6.027], [5.621, 3.046, 4.196], [3.217, 1.679, 5.26], [6.015, 8.484, 10.453], [3.22, 2.567, 2.56], [2.926, 3.492, 0.329], [10.316, 0.424, 9.444], [9.91, 9.706, 7.545], [10.1, 10.264, 2.253], [7.521, 4.087, 5.812], [2.712, 10.332, 4.04], [8.33, 9.059, 10.304], [2.406, 1.183, 8.37], [1.578, 9.551, 1.341], [0.805, 6.264, 7.701], [6.982, 3.316, 9.33], [4.896, 7.107, 7.805], [5.831, 2.157, 1.396], [7.453, 7.53, 8.662], [0.512, 8.023, 3.578], [5.43, 8.67, 2.916], [9.708, 3.707, 4.06], [4.705, 4.11, 8.831], [10.299, 8.32, 0.817], [3.404, 8.688, 0.013], [9.634, 3.652, 9.456], [3.757, 9.841, 8.394], [5.862, 0.922, 9.903], [7.847, 1.278, 6.561], [4.994, 8.339, 5.887], [6.168, 0.683, 5.125], [6.617, 9.641, 8.555]], "Ti": [[1.869, 2.16, 6.773], [8.578, 0.668, 2.112], [6.569, 2.597, 5.817], [6.542, 8.348, 6.986], [4.877, 9.871, 9.921], [10.545, 4.534, 8.159], [8.515, 5.752, 5.803]]}}, "run_times": ["melt and quench on the learned potential PET-MAD-S 1.6 (with VASP's single points, to correct its pressure), 6 runs (101 atoms): 6,367 to 11,726 s each on 4 vCPUs (AMD EPYC).", "r²SCAN+rVV10 relaxation in VASP, 6 runs (101 atoms): 292 to 1,205 s each on 16 vCPUs (AMD EPYC, Intel Xeon).", "r²SCAN response to a field in VASP, 4 runs (101 atoms): 1,149 to 3,119 s each on 16 vCPUs (AMD EPYC, Intel Xeon).", "r²SCAN+rVV10 force constants in VASP, 4 runs (101 atoms): 716 to 1,346 s each on 16 vCPUs (AMD EPYC, Intel Xeon).", "r²SCAN+rVV10 elastic constants in VASP, 6 runs (101 atoms): 1,194 to 2,517 s each on 16 vCPUs (AMD EPYC, Intel Xeon).", "HSE06 levels in VASP, 4 runs (101 atoms): 161 to 264 s each on 16 vCPUs (AMD EPYC, Intel Xeon).", "r²SCAN optical spectrum in VASP, 4 runs (101 atoms): 643 to 777 s each on 16 vCPUs (AMD EPYC, Intel Xeon)."]}